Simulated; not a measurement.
{"formula": "MgS", "space_group": "Fm-3m", "property": "effective masses", "method": {"name": "r²SCAN without spin–orbit coupling or phonons, as the bare bands' conductivity masses, averaged over each edge's carriers at 300 K", "program": "The DFT code and BoltzTraP2 26.3.1", "known_error": "In our tests against HSE06 with spin–orbit coupling, r²SCAN's mean masses were 8% off for the electrons of 12 semiconductors and 13% off for the holes of nine, which were mostly too light."}, "notes": ["The distance to the next band is the least at one k-point, among the states within 0.1 eV of the edge.", "Spin–orbit coupling splits a degenerate valence top, and in our tests on nine cubic crystals made the holes' density-of-states mass 1.8 times lighter.", "The remaining notes are on the crystal's structure and ground state.", "The gap in r²SCAN is typically 20 to 30% too narrow, by our tests."], "caution": "The crystal's structure or ground state is in some doubt; see the notes after the results.", "structure": {"cell": {"a": 5.204}, "sites": [["Mg", "4a", 0, 0, 0], ["S", "4b", 0.5, 0.5, 0.5]], "relaxed_in": "r²SCAN", "starting_structure": "a measured one from the Crystallography Open Database"}, "values": {"electron_mass_mₑ": 0.37, "electron_density_of_states_mass_mₑ": 0.77, "effective_density_of_conduction_states_at_300_K_per_cm3": 1.7e+19, "conduction_bottom_at": "X", "distance_to_the_next_conduction_band_eV": 1.4, "hole_mass_mₑ": 1.0, "hole_density_of_states_mass_mₑ": 3.6, "effective_density_of_valence_states_at_300_K_per_cm3": 1.7e+20, "valence_top_at": "Γ", "distance_to_the_next_valence_band_eV": 0.0}, "ground_state": {"method": "r²SCAN", "program": "dft", "energy_above_hull_meV_per_atom": 0, "magnetic_order": "none"}, "notes_on_the_results": {"notes": ["Three bands meet at the valence top.", "The remaining notes are on the crystal's structure and ground state.", "Learned potentials relaxed some other structures of this formula and put them higher, and DFT didn't calculate them, so one may still be lower."]}, "run_times": {"this_property": ["r²SCAN single point with band energies, 6 runs (2 atoms, 6×6×6 k-mesh): from 2 s (bands at 56 k-points) to 4 s (bands at 320 k-points) on 4 vCPUs (Intel Xeon), summing to 16 s.", "BoltzTraP2, band interpolation and Boltzmann transport (2 atoms, 4 bands, 578 irreducible k-points): 52 s on 4 vCPUs (AMD EPYC).", "Together these used 4.5 vCPU-minutes."]}}